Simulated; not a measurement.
{"formula": "KCu3F8", "space_group": "C2/m", "property": "refractive index and optical absorption", "method": {"name": "r²SCAN by independent particles, moved to HSE06's gap, without excitons, local fields, phonons or spin–orbit coupling", "program": "dft", "known_error": "We have no test on magnets, and in our tests on 54 other crystals with direct gaps over 1.2 eV, it missed the refractive index measured below the gap by 3% on average."}, "notes": ["HSE06 can hold up moments and open a false gap in a compound of more than divalent copper that is really a metal.", "The onsets share the error of HSE06's gap. In our tests on 44 magnetic insulators of 3d metals, HSE06 missed the measured gap, mostly an edge of absorption, by 0.7 eV on average, and was usually too wide.", "The remaining notes are on the crystal's structure and ground state.", "r²SCAN can choose the wrong magnetic order, or give one to a crystal that really has none."], "caution": "Some of these results are doubtful; see the notes after them.", "structure": {"cell": {"a": 8.902, "b": 6.819, "c": 4.965, "beta": 95.61}, "sites": [["K", "2a", 0, 0, 0], ["Cu", "2b", 0, 0.5, 0], ["Cu", "4f", 0.25, 0.25, 0.5], ["F", "4i", 0.1632, 0, 0.5783], ["F", "4i", 0.3245, 0, 0.1791], ["F", "8j", 0.0837, 0.3062, 0.2507]], "relaxed_in": "r²SCAN", "starting_structure": "a calculated one from the Alexandria database"}, "values": {"refractive_index_at_long_wavelengths": 1.8, "electronic_permittivity": 3.24, "refractive_index_at_589_nm": 1.94, "refractive_index_at_589_nm_by_polarisation": {"at 38° from a": 1.74, "along b": 1.9, "at 44° from c": 2.14}, "birefringence_at_long_wavelengths": 0.278, "birefringence_at_589_nm": 0.402, "abbe_number": null, "onset_of_direct_absorption_at_1_per_μm_eV": 2.7, "onset_above_band_gap_eV": 0.04, "onset_of_direct_absorption_at_10_per_μm_eV": 3.07, "direct_absorption_at_589_nm_per_μm": 0, "efficiency_of_an_ideal_solar_cell_0.5_μm_thick_by_direct_absorption_percent": 7.4}, "ground_state": {"method": "r²SCAN", "program": "dft", "energy_above_hull_meV_per_atom": 27, "magnetic_order": "antiferromagnetic"}, "notes_on_the_results": {"notes": ["Every transition is moved up by 2.19 eV, which makes the least direct gap 2.67 eV, as in HSE06. That is also its band gap, to within 0.02 eV.", "The transition across r²SCAN's least direct gap is forbidden or nearly so: its Kane energy 2|p|²/m is under 0.01 eV. No transition at that point up to 3.0 eV higher has a mean Kane energy of 1 eV.", "Some polarisation reaches 1 per μm at 2.68 eV, and at 3.35 eV all of them do, a spread of 0.67 eV. The first polarisation lies at 42° from c and the last at 36° from a, 90° apart. In between, the strongest absorption falls back to 1.3 per μm, at 3.00 eV.", "Up to 10 eV, the mean ε₂, smoothed by 0.1 eV, has 5 peaks, of which the lowest in energy and the most prominent are 7.6 at 3.6 eV, 1.7 at 4.3 eV, 2.4 at 5.7 eV and 1.1 at 7.9 eV.", "The mean index rises by 0.1664 from 656 to 486 nm, for an Abbe number of 5.6, which doesn't count, since the crystal absorbs at or near those wavelengths.", "Sunlight (AM1.5G) offers 4.4 mA/cm² above the band gap of 2.66 eV, of which a film 500 nm thick on a mirror, with no reflection at its front, absorbs 3.4. With only the radiative loss of a perfect absorber with that gap, a film's efficiency would be 7.4%. That is as uncertain as the absorption near the edge.", "The shift exceeds the gap that it corrects, so the strength of the absorption near the edge is uncertain. Where that absorption is strong, the index is uncertain too, even at long wavelengths. In a magnet one shift for all transitions is crude, and those within an ion's own shell, which colour many such crystals, are missing.", "The remaining notes are on the crystal's structure and ground state.", "Without a U, the gap in r²SCAN of a compound with moments on an open d shell can be several times too narrow."]}, "run_times": {"this_property": ["HSE06 single point with band energies (24 atoms, 3×3×3 k-mesh, bands at 6 k-points, spin-polarised): 39 s on 16 vCPUs (AMD EPYC).", "r²SCAN single point with independent-particle optics (24 atoms, 144 k-points, 72-point k-mesh for the optics, 189 bands, k·p interpolation between the k-points, spin-polarised): 2.1 min on 16 vCPUs (Intel Xeon).", "r²SCAN single point with independent-particle optics (24 atoms, 144 k-points, 1 k-point for the optics, 28 empty bands, spin-polarised): 2.1 min on 16 vCPUs (Intel Xeon).", "Together these used 78 vCPU-minutes."]}}